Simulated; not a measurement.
{"formula": "NdAuSn", "space_group": "P6_3/mmc", "property": "Mössbauer parameters", "of": {"nucleus": "119Sn"}, "method": {"name": "r²SCAN", "program": "our DFT code", "known_error": "In our tests its isomer shifts missed 27 measured ones by 0.12 mm/s on average, and its splittings were typically a quarter off, and too large for tin(II)."}, "notes": ["The parameters are for atoms at rest. Velocities are for the γ ray of 23.87 keV. The splitting has the sign of eQVzz, for the excited level's tabulated quadrupole moment Q of −132 mb (Stone, IAEA, INDC(NDS)-0833, 2021).", "The isomer shift is against CaSnO₃ or SnO₂, from the density at the nucleus by a straight line that is fitted to the measured shifts of 27 sites. How well it ranks similar crystals hasn't been tested. Any hyperfine field from the 4f moments of Nd is left out.", "Spin–orbit coupling is left out, which can move the gradients at and beside Au and Sn. In our tests it moved some heavy elements' by next to nothing, and Bi's in Bi₂Se₃ by over half.", "The remaining notes are on the crystal's structure and ground state.", "A real form can lie above another if it is made at high pressure or temperature. DFT can also misrank two forms, as r²SCAN puts rutile above anatase, and hcp Co above bcc.", "Nd is calculated as trivalent, with its 4f electrons held in the core, so their moment and levels are left out. Its PAW file is pslibrary's, regenerated with an added f projector that was set by agreement with VASP.", "The ground state's values with spin–orbit coupling are our DFT code's without it, plus the changes that VASP finds in r²SCAN, since our DFT code can't add it with our PAW files that hold 4f electrons in the core."], "values": {"sites": {"Sn": {"isomer_shift_mm_per_s": 1.66, "quadrupole_splitting_mm_per_s": 0.44, "Vzz_1e21_V_per_m2": -5.25, "asymmetry": 0, "Vzz_axis": "along c"}}}, "structure": {"cell": {"a": 4.682, "c": 8.071}, "sites": [["Nd", "2a", 0, 0, 0], ["Au", "2c", "1/3", "2/3", 0.25], ["Sn", "2d", "1/3", "2/3", 0.75]], "relaxed_in": "r²SCAN", "starting_structure": "a calculated one from the Materials Project"}, "ground_state": {"method": "r²SCAN", "program": "our DFT code", "energy_above_hull_meV_per_atom": 75, "magnetic_order_without_4f_moments": "none"}, "notes_on_the_results": {"notes": ["By Löwdin's projections, Sn's valence shell holds 1.42 s and 3.36 p electrons, of which the p orbital along the axis of Vzz holds 1.19 electrons, and the two across it 1.08 each on average. These counts move charge from anions to cations, so they compare only between sites with like neighbours, and to about 0.03 electron. In our tests an imbalance of under 0.2 electron followed the gradient poorly. In a few test crystals an s electron was worth about +3.6 mm/s of shift, and a p electron −0.4.", "The remaining notes are on the crystal's structure and ground state.", "The crystal lies 75 meV per atom above another structure of this formula, one built by analogy with a form of SmAuSn, in space group F-43m."]}, "run_times": {"this_property": ["Our DFT code, r²SCAN single point with electric field gradients, 2 runs (6 atoms): 16 s (1,568 k-points) and 27 s (3,000 k-points) on 4 vCPUs (AMD EPYC).", "Our DFT code, r²SCAN single point (6 atoms, 726 k-points): 16 s on 4 vCPUs (AMD EPYC).", "Together these used 3.9 vCPU-minutes."]}}